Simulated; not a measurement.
{"formula": "Hf2CrAl3", "space_group": "P6_3/mmc", "property": "magnetocrystalline anisotropy and orbital moments", "method": {"name": "r²SCAN with spin–orbit coupling, in the projected form, by second variation, summed by tetrahedra", "program": "dft", "known_error": "On 20 ferromagnetic metals in our tests, given their measured structures and orders, it had the measured easy direction for 16 and the anisotropy constant within a factor of two for 10, but another order can reverse its sign. r²SCAN has no unique form for spins that can tilt. On 60 random magnets with small cells, in the DFT code but with smearing, older PAW data and coarser k-meshes, the spin–orbit part in its multicollinear form, which we trust less, differed from the projected form's by a median of 21%, and had the other sign for 6. In the projected form, second variation came within 10% of self-consistent runs for 56 of the 58 of those that had both."}, "notes": ["The anisotropy field is 2K/M, the magnetic hardness is √(K/μ₀M²), and the bound on the energy product is for a coercivity as large as that field.", "With so heavy an element, second variation can be a third off a self-consistent result.", "The anisotropy is for 0 K, and includes the dipolar energy. We haven't tested the orbital moments against measurements.", "The remaining notes are on the crystal's structure and ground state.", "r²SCAN can give a metal moments that are too large, or that the real one lacks, and can choose the wrong order."], "structure": {"cell": {"a": 5.285, "c": 8.513}, "sites": [["Hf", "4f", "1/3", "2/3", 0.0553], ["Cr", "2a", 0, 0, 0], ["Al", "6h", 0.8305, 0.661, 0.25]], "relaxed_in": "r²SCAN", "starting_structure": "a calculated one from the Alexandria database"}, "values": {"anisotropy_constant_MJ_per_m3": 4.06, "anisotropy_energy_meV_per_magnetic_atom": 2.6, "easy_axis": "c", "direction_is_clear_of_the_k_point_error": true, "anisotropy_field_T": 39, "magnetic_hardness_parameter": 8.59, "bound_on_the_energy_product_kJ_per_m3": 14, "spin_magnetisation_T": 0.26, "orbital_moments_μB": {"spins along c": {"Hf": -0.057, "Cr": -0.067}, "spins along a": {"Hf": -0.049, "Cr": -0.03}}}, "ground_state": {"method": "r²SCAN", "program": "dft", "energy_above_hull_meV_per_atom": 0, "magnetic_order": "ferromagnetic"}, "notes_on_the_results": {"notes": ["Spin–orbit coupling is added to the collinear state by second variation. In r²SCAN the spin moments within atomic spheres are Hf −0.31, Cr 3.01 μB. The magnetic atoms are taken to be those of Cr.", "The easy axis is c. Spins at right angles to it, along a, cost 2.61 meV per magnetic atom more, so K = 4.06 MJ/m³, to within about 0.04 from the k-points and how they are summed.", "In meV per magnetic atom, the energy along a less that along c is made of +2.54 from spin–orbit coupling in second variation with smearing, +0.04 from removing the smearing and +0.03 from the dipolar fields between the atoms (without a sample's shape). Half the change in each element's spin–orbit energy is Hf +2.41, Cr +0.11, Al +0.04. That splits what two elements cause together equally between them, and would add up to the first part if second order were exact.", "Orbital moments are means over a site's atoms, projected on orthogonalised (Löwdin) atomic orbitals, in second variation, and positive where parallel to the atom's spin.", "The dipolar part is summed over the spin density of the run without spin–orbit coupling. It leaves out each atom's field on itself, taking an atom to be all the points that lie nearest to it.", "In its projected form, r²SCAN sees the spin density only along the direction that is being tested, so a tilt of the spins away from that direction has no exchange field.", "The finest k-mesh has 1,960 points. The directions' energies are summed on it by tetrahedra, which have no smearing but converge more slowly with the k-mesh. The density, the spin and orbital moments and the elements' shares have a Gaussian smearing of 0.1 eV. The PAW data and the cutoff, of 528 eV, are the defaults of the DFT code."]}, "run_times": {"this_property": ["r²SCAN single point (12 atoms, 245 k-points, spin-polarised): 25 s on 4 vCPUs (Intel Xeon).", "NumPy and SciPy, dipolar sum over the spin density: 8 s on 4 vCPUs (Intel Xeon).", "r²SCAN single point with force-theorem magnetic anisotropy, continued from the converged state (12 atoms, 245 k-points, 1,960-point k-mesh for the non-self-consistent bands, spin-polarised): 3.9 min on 4 vCPUs (Intel Xeon).", "Together these used 18 vCPU-minutes."]}}